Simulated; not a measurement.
{"formula": "SrCa3Si2", "space_group": "Pmc2_1", "property": "electronic permittivity and Born charges", "method": {"name": "HSE06 perturbation theory, with the ions held, on the structure from r²SCAN", "program": "dft", "known_error": "In our tests of HSE06 on 19 crystals without moments, the electronic permittivity was typically 2% from the measured one, and at worst 35% too low."}, "notes": ["The indices and the reflectance, at normal incidence, hold well below the gap and above the vibrations, and the polarisability is by Clausius and Mossotti's relation. A single permittivity is a mean over directions, and the single index and the reflectance follow from the mean electronic permittivity. The principal indices are listed lowest first, and the birefringence is their spread.", "Tensors have x along a and y in the plane of a and b, and a Born tensor is that of the atom at its site's listed position, with a row for each direction of the field. An element's sites are numbered in the structure's order.", "The structure's stability wasn't tested in HSE06."], "caution": "Some of these results are doubtful; see the notes after them.", "values": {"electronic_permittivity": 11.9, "refractive_index": 3.46, "principal_refractive_indices": [3.413, 3.437, 3.519], "birefringence": 0.106, "reflectance_below_the_gap": 0.304, "electronic_polarisability_Å3_per_formula_unit": 32.6, "electronic_permittivity_tensor": [[11.6, 0, 0], [0, 11.8, 0], [0, 0, 12.4]], "born_charges_e": [{"site": "Sr", "mean": 2.16, "tensor": [[2.32, 0, 0], [0, 2.14, 0.13], [0, 0.08, 2.03]]}, {"site": "Ca1", "mean": 1.66, "tensor": [[1.51, 0, 0], [0, 1.68, 0.03], [0, 0.05, 1.78]]}, {"site": "Ca2", "mean": 1.73, "tensor": [[1.63, 0, 0], [0, 1.74, 0.07], [0, 0.09, 1.82]]}, {"site": "Ca3", "mean": 2.22, "tensor": [[2.36, 0, 0], [0, 2.2, -0.02], [0, -0.04, 2.12]]}, {"site": "Si1", "mean": -3.85, "tensor": [[-3.91, 0, 0], [0, -3.82, -0.19], [0, 0.11, -3.83]]}, {"site": "Si2", "mean": -3.92, "tensor": [[-3.92, 0, 0], [0, -3.93, -0.18], [0, -0.04, -3.91]]}]}, "structure": {"cell": {"a": 4.876, "b": 9.045, "c": 7.881}, "sites": [["Sr", "2a", 0, 0.0704, 0], ["Ca", "2a", 0, 0.3294, 0.3695], ["Ca", "2b", 0.5, 0.1801, 0.6691], ["Ca", "2b", 0.5, 0.4265, 0.043], ["Si", "2a", 0, 0.357, 0.7565], ["Si", "2b", 0.5, 0.1485, 0.28]], "relaxed_in": "r²SCAN", "starting_structure": "a calculated one from the Alexandria database"}, "ground_state": {"method": "r²SCAN", "program": "dft", "energy_above_hull_meV_per_atom": 6, "magnetic_order": "none"}, "notes_on_the_results": {"notes": ["Where the gap without exact exchange is narrow or closed, as it is here, HSE06's electronic permittivity can be far off.", "The remaining notes are on the crystal's structure and ground state.", "At its size, the gap in r²SCAN is typically 20 to 40% too narrow, by our tests, and can be under half the real one."]}, "run_times": {"this_property": ["HSE06 single point (12 atoms, 24 k-points): 24 s on 16 vCPUs (AMD EPYC).", "HSE06 DFPT permittivity and Born charges with their ground state (12 atoms, 24 k-points, 896-point k-mesh for the field's response in a reduced basis, 2,160-point k-mesh for the sum of the electric susceptibility, 12-point k-mesh for the exact exchange in that response): 33 min on 32 vCPUs (Intel Xeon).", "Together these used 18 vCPU-hours."]}}